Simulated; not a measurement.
{"material": "A free film of polar orthorhombic (Pca2₁) ZrO2 with (101) faces, 10 layers of cations thick, at its crystal's own lattice, bare", "series": ["A free film of polar orthorhombic (Pca2₁) ZrO2 with (101) faces, at its crystal's own lattice, bare. What changes is the thickness.", "A free film of a compound in the phase polar orthorhombic (Pca2₁) with (101) faces, 10 layers of cations thick, at its crystal's own lattice, bare. What changes is the compound.", "A free film of ZrO2 with faces that come from the fluorite cube's {110}, 10 layers of cations thick, at its crystal's own lattice, bare. What changes is the phase and its face."], "method": "Plane-wave PAW DFT in VASP 6.6.1, with static nuclei and a 600 eV cutoff, on a neutral periodic film of Zr20O40 with 14 Å of vacuum and a dipole correction. It was cut from the crystal's r²SCAN+rVV10 structure (indexed on a cell of 5.273, 5.062 and 5.085 Å at 90.0°, 90.0° and 90.0°), with a face of 5.062 × 7.325 Å at 90.0°. Energies are on a 2×1 k-mesh that is shifted off Γ. Levels are on a 2×2 one with Γ, which can miss a band's edge, and so are HSE06's energies, as differences from r²SCAN+rVV10's. One-shot HSE06 is HSE06's energy and levels on r²SCAN+rVV10's orbitals, without self-consistency. There is no vibrational energy, substrate or electrode. The learned potential PET-MAD, with an electrostatic term of ours, relaxed 474 arrangements of a face on 1 cut between the layers of cations, with the inside held, and then 44 whole films. It also relaxed 14 starts made from the forms that like films take at another thickness or strain, in a smaller cell or in a like compound. With steps from PET-MAD, r²SCAN+rVV10 relaxed 8 structures, and this is the lowest. The others ended +0.71, +0.71, +0.71, +0.71, +0.71, +1.29 and +1.29 eV from it. One that only DFT keeps may have little or no barrier against leaving its phase. No larger cell was searched, and no other phase unless this film or a like one fell into it. Every atom was free, with no symmetry. The other functionals' values are single points on that structure and on its crystal's. By our own marks, a film keeps its phase if at most a twentieth of its middle layers' bonds break, as few are new, and as vectors they lie within 0.35 Å of the crystal's on average. A bond that moves by over 1.2 Å counts as broken.", "known_errors": ["r²SCAN+rVV10's bare surface energies, as means over Wulff shapes, against 17 measured on oxides, nearly all by calorimetry on powders: 28% off on average (our mark is 25%), and 7 are too large in size; the changes between them are 79% off (mark 50%), and 37 of 49 go the right way. This missed our marks. The measurements disagree too: monoclinic ZrO2 has 3.45 J/m² by its heat of solution (Radha et al., 2009), and 1.93 by that of adsorbing water (Drazin and Castro, 2015).", "r²SCAN+rVV10's shifts of the outer atoms, against 18 from diffraction on TiO2, Al2O3, MgO and ZnO: 64% off on average (our mark is 40%), and 12 are too large in size; 16 of 18 have the right sign. This missed our marks.", "The crystals' ionisation energies in HSE06, one-shot or self-consistent, against 9 from photoemission on oxides and GaN: 7% off on average (our mark is 10%), and 3 are too large in size; the changes between them are 71% off (mark 50%), and 24 of 27 go the right way. This missed our marks.", "A search with twice the effort, from another seed, found a lower form, by over 0.02 J/m², in 0 of 40 bare films that keep their phase. The largest gain was 0.00 J/m², or 0% of their mean surface energy.", "The records give the forms so found, but a film with no such start may have missed as much.", "In PBEsol, Quantum ESPRESSO's energies for each area differ from VASP's by 1.1% on average, in 82 of our bare films.", "On average over the 319 of our bare ZrO2 films that had both, one-shot HSE06 differs from self-consistent HSE06 by 0.2% in the energy for each area, +0.05 eV (+0.6%) in the ionisation energy and +0.12 eV (+2.4%) in the gap."], "doubts": ["Some of these results are doubtful; see the notes after them."], "thickness_at_the_crystal's_density_nm": 1.83, "r²SCAN+rVV10_phase": "Of the 81 bonds that its middle has as cut, it has broken 21, and it has made 8 new. As vectors they lie 0.73 Å from the crystal's. The coordination there is 6.8. So it has left its phase, as it was cut. Of the compound's crystals that we calculated, each turned and strained to fit, the nearest to its middle is polar orthorhombic (Pca2₁), with the atoms a root-mean-square 0.04 Å off, and the next is non-polar orthorhombic (Pbcn), at 0.37 Å. So it may be the same phase turned or shifted.", "energies": {"about": "The film's energy over that of its crystal, for the area of its two faces, so it's their mean.", "excess_energy_J_per_m2": {"r²SCAN+rVV10": 1.909, "r²SCAN": 1.679, "PBEsol": 1.546, "LDA": 1.735, "one-shot HSE06": 1.555, "spread_as_percent_of_the_main_value": 19}, "the_compound's_usual_phase": "monoclinic (P2₁/c)", "the_film's_energy_over_that_phase's_crystal_meV_per_cation": {"r²SCAN+rVV10": 476.5, "r²SCAN": 438.6, "PBEsol": 410.1, "LDA": 441.6, "one-shot HSE06": 422.2}, "its_own_crystal's_part_of_that_meV_per_cation": {"r²SCAN+rVV10": 34.8, "r²SCAN": 50.0, "PBEsol": 52.3, "LDA": 40.1, "one-shot HSE06": 62.4}}, "r²SCAN+rVV10_stress": {"about": "The film's stress beyond its crystal's, as the mean of its two faces. It's positive where a face would shrink, and x is along the cell's first axis.", "excess_stress_N_per_m": {"xx": -3.49, "yy": 0.99, "xy": -0.04}}, "r²SCAN+rVV10_polarisation": {"the_crystal's_bound_charge_by_formal_charges": "0.91 e on each face of the cell (39 μC/cm²), positive on the bottom"}, "levels_eV": {"the_top's_vacuum_over_the_bottom's": {"r²SCAN+rVV10": 0.0, "r²SCAN": 0.0, "PBEsol": 0.01, "LDA": 0.01}, "about_the_edges": "Against the vacuum beside each face. The film's own edges are its last filled and first empty levels, wherever in the film they lie.", "the_film's_own_edges": {"r²SCAN+rVV10": {"top": {"ionisation_energy": 5.78, "electron_affinity": 1.82}, "bottom": {"ionisation_energy": 5.78, "electron_affinity": 1.83}, "gap": 3.95}, "one-shot HSE06": {"top": {"ionisation_energy": 6.52, "electron_affinity": 1.38}, "bottom": {"ionisation_energy": 6.53, "electron_affinity": 1.38}, "gap": 5.14}}}, "r²SCAN+rVV10_structure": {"about": "Coordinations are Hoppe's effective ones, with their weighted bond lengths. An anion's charge is Bader's, with its hydrogens'. A face's anions are those down to 1.2 Å under its outer layer of cations.", "space_group_within_0.05_A": "P2_1", "its_cut_leaves_two_like_faces": false, "the_crystal": {"coordination": 6.8, "bond_A": 2.148, "bader_charge_e": 2.68, "anions": ["4 O on 3 cations at 2.12 Å, -1.33 e", "4 O on 4 cations at 2.19 Å, -1.35 e"]}, "layers_of_cations_from_the_top": {"coordination": [5.2, 6.6, 6.8, 6.8, 6.8, 6.8, 6.8, 6.8, 6.6, 5.2], "bond_A": [2.074, 2.142, 2.143, 2.147, 2.147, 2.147, 2.147, 2.143, 2.142, 2.074], "bader_charge_e": [2.59, 2.67, 2.68, 2.68, 2.68, 2.68, 2.68, 2.68, 2.67, 2.59]}, "spacings_between_them_A": [1.333, 2.207, 1.525, 2.095, 1.568, 2.095, 1.524, 2.208, 1.333], "their_changes_from_the_crystal's_percent": [-27.1, 20.6, -16.7, 14.4, -14.3, 14.4, -16.7, 20.6, -27.2], "each_face's_anions_and_any_foreign_ones_inside": {"top": ["1 O on 2 cations at 2.01 Å, -1.26 e", "4 O on 3 cations at 2.12 Å, -1.32 e"], "bottom": ["1 O on 2 cations at 2.01 Å, -1.26 e", "4 O on 3 cations at 2.12 Å, -1.32 e"]}, "cell_A": [[5.062, 0.0, 0.0], [0.0, 7.325, 0.0], [0.0, 0.0, 30.8]], "fractional_positions": {"O": "0.0148 0.4823 0.7726; 0.4504 0.8789 0.7715; 0.5318 0.4978 0.7658; 0.9427 0.0032 0.7546; 0.4239 0.2094 0.7290; 0.0264 0.7121 0.7043; 0.9239 0.3198 0.7005; 0.5305 0.7224 0.7002; 0.0262 0.0054 0.6556; 0.4159 0.3997 0.6541; 0.5272 0.0204 0.6508; 0.9148 0.5206 0.6260; 0.4152 0.7275 0.6111; 0.0254 0.2261 0.5856; 0.9150 0.8507 0.5832; 0.5253 0.2445 0.5822; 0.0253 0.5250 0.5363; 0.4128 0.9200 0.5354; 0.5255 0.5427 0.5321; 0.9108 0.0422 0.5068; 0.4109 0.2488 0.4930; 0.0255 0.7483 0.4677; 0.9127 0.3710 0.4645; 0.5255 0.7658 0.4636; 0.0253 0.0464 0.4178; 0.4149 0.4403 0.4168; 0.5255 0.0648 0.4143; 0.9151 0.5635 0.3888; 0.4152 0.7704 0.3739; 0.0272 0.2705 0.3490; 0.9161 0.8911 0.3458; 0.5262 0.2855 0.3443; 0.0305 0.5682 0.2997; 0.4241 0.9712 0.2994; 0.5265 0.5787 0.2956; 0.9239 0.0812 0.2709; 0.4436 0.2875 0.2452; 0.0321 0.7929 0.2341; 0.9510 0.4115 0.2284; 0.5152 0.8085 0.2274", "Zr": "0.7807 0.2656 0.7584; 0.7619 0.7269 0.7574; 0.2758 0.4804 0.7148; 0.2807 0.9573 0.7143; 0.7816 0.7718 0.6455; 0.7732 0.2481 0.6403; 0.2772 0.9964 0.5955; 0.2770 0.4806 0.5913; 0.7771 0.2899 0.5273; 0.7758 0.7726 0.5235; 0.2757 0.5184 0.4764; 0.2773 0.0009 0.4726; 0.7771 0.8105 0.4086; 0.7773 0.2946 0.4044; 0.2731 0.0428 0.3596; 0.2817 0.5194 0.3544; 0.7807 0.3333 0.2856; 0.7760 0.8102 0.2850; 0.2620 0.5638 0.2426; 0.2809 0.0252 0.2415"}}, "notes_on_the_results": {"doubts": ["This film has left the phase that it was cut from, so its values are those of what it became, and its energy for each area isn't that phase's surface energy. "]}, "run_times": ["a crystal's r²SCAN+rVV10 relaxation in VASP, with steps from PET-MAD, 10 runs (12 to 24 atoms): 274 to 1,537 s each on 16 vCPUs (AMD EPYC, Intel Xeon).", "a search of the faces with the learned potential PET-MAD, 2 runs (60 atoms): 372 to 600 s each on 16 vCPUs (Intel Xeon).", "a film's r²SCAN+rVV10 relaxation in VASP, with steps from PET-MAD, 17 runs (60 atoms): 613 to 2,973 s each on 16 vCPUs (AMD EPYC, Intel Xeon).", "relaxations with the learned potential PET-MAD, 3 runs (60 atoms): 120 to 201 s each on 8 vCPUs (AMD EPYC).", "a film's single points in VASP, in r²SCAN+rVV10, r²SCAN, PBEsol and the LDA, with Bader's charges by critic2 (60 atoms): 1,139 s on 16 vCPUs (AMD EPYC).", "a film's one-shot HSE06 single point in VASP, after one in r²SCAN+rVV10 (60 atoms): 1,339 s on 16 vCPUs (AMD EPYC).", "a crystal's single points in VASP, in r²SCAN+rVV10, r²SCAN, PBEsol and the LDA, with Bader's charges by critic2 (12 atoms): 180 s on 8 vCPUs (AMD EPYC).", "a crystal's one-shot HSE06 single point in VASP, after one in r²SCAN+rVV10, 3 runs (12 atoms): 143 to 197 s each on 8 vCPUs (AMD EPYC, Intel Xeon).", "a crystal's single points in VASP, in r²SCAN+rVV10, r²SCAN, PBEsol and the LDA, with Bader's charges by critic2, 2 runs (12 atoms): 179 to 240 s each on 16 vCPUs (AMD EPYC).", "a crystal's r²SCAN+rVV10 relaxation in VASP, with steps from PET-MAD, 2 runs (12 atoms): 330 to 446 s each on 8 vCPUs (Intel Xeon)."]}